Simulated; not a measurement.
{"formula": "Ni3Pt2", "space_group": "P2_1/m", "property": "magnetocrystalline anisotropy and orbital moments", "method": {"name": "r²SCAN with spin–orbit coupling, in the projected form, by second variation, summed by tetrahedra, without the spins' canting", "program": "dft", "known_error": "On 20 ferromagnetic metals in our tests, given their measured structures and orders, it had the measured easy direction for 16 and the anisotropy constant within a factor of two for 10, but another order can reverse its sign. r²SCAN has no unique form for spins that can tilt. On 60 random magnets with small cells, in the DFT code but with smearing, older PAW data and coarser k-meshes, the spin–orbit part in its multicollinear form, which we trust less, differed from the projected form's by a median of 21%, and had the other sign for 6."}, "notes": ["These values belong to the calculated collinear order, which may well not be the real one, and another order would have others.", "The anisotropy field is 2K/M, the magnetic hardness is √(K/μ₀M²), and the bound on the energy product is for a coercivity as large as that field.", "With so heavy an element, second variation can be a third off a self-consistent result.", "The anisotropy is for 0 K, and includes the dipolar energy. We haven't tested the orbital moments against measurements.", "An element's sites are numbered as they come in the structure.", "The remaining notes are on the crystal's structure and ground state.", "r²SCAN can give a metal moments that are too large, or that the real one lacks, and can choose the wrong order."], "caution": "The crystal's structure or ground state is in some doubt; see the notes after the results.", "structure": {"cell": {"a": 4.544, "b": 2.661, "c": 10.737, "beta": 97.63}, "sites": [["Ni", "2e", 0.0458, 0.25, 0.4105], ["Ni", "2e", 0.4468, 0.25, 0.5915], ["Ni", "2e", 0.6513, 0.25, 0.2153], ["Pt", "2e", 0.2514, 0.25, 0.9982], ["Pt", "2e", 0.8465, 0.25, 0.7797]], "relaxed_in": "r²SCAN", "starting_structure": "a calculated one from the Alexandria database"}, "values": {"anisotropy_constant_MJ_per_m3": 2.1, "anisotropy_energy_meV_per_magnetic_atom": 0.28, "easy_axis": "[1 0 0.26]", "hard_axis": "b", "direction_is_clear_of_the_k_point_error": true, "anisotropy_field_T": 9.7, "magnetic_hardness_parameter": 2.99, "bound_on_the_energy_product_kJ_per_m3": 59, "spin_magnetisation_T": 0.54, "orbital_moments_μB": {"spins along [1 0 0.26]": {"Ni1": 0.035, "Ni2": 0.065, "Ni3": 0.037, "Pt1": 0.034, "Pt2": 0.066}, "spins along [1 0 −0.80]": {"Ni1": 0.053, "Ni2": 0.054, "Ni3": 0.035, "Pt1": 0.035, "Pt2": 0.071}}}, "ground_state": {"method": "r²SCAN", "program": "dft", "energy_above_hull_meV_per_atom": 94, "magnetic_order": "ferromagnetic", "kind_of_order_is_decided_in_this_method": false}, "notes_on_the_results": {"notes": ["Spin–orbit coupling is added to the collinear state by second variation. In r²SCAN the spin moments within atomic spheres are Ni1 0.82, Ni2 0.98, Ni3 1.00, Pt1 0.17, Pt2 0.28 μB.", "The easiest direction is [1 0 0.26]. Spins along [1 0 −0.80] cost 0.281 meV per magnetic atom more, and along b, the hardest, 0.683. The barrier between the first two is K = 2.10 MJ/m³, to within about 0.21 from the k-points and how they are summed.", "In meV per magnetic atom, the energy along [1 0 −0.80] less that along [1 0 0.26] is made of +0.256 from spin–orbit coupling in second variation with smearing, +0.025 from removing the smearing and +0.000 from the dipolar fields between the atoms (without a sample's shape). Half the change in each element's spin–orbit energy is Ni −0.052, Pt +0.300. That splits what two elements cause together equally between them, and would add up to the first part if second order were exact.", "Orbital moments are means over a site's atoms, projected on orthogonalised (Löwdin) atomic orbitals, in second variation, and positive where parallel to the atom's spin.", "The dipolar part is summed over the spin density of the run without spin–orbit coupling. It leaves out each atom's field on itself, taking an atom to be all the points that lie nearest to it.", "In its projected form, r²SCAN sees the spin density only along the direction that is being tested, so a tilt of the spins away from that direction has no exchange field. Symmetry lets the spins cant when they lie along some of these directions. The projected form leaves out the energy of that canting, which can exceed the whole anisotropy, and reverse its sign.", "The finest k-mesh has 7,776 points. The directions' energies are summed on it by tetrahedra, which have no smearing but converge more slowly with the k-mesh. The density, the spin and orbital moments and the elements' shares have a Gaussian smearing of 0.1 eV. The PAW data and the cutoff, of 627 eV, are the defaults of the DFT code.", "The remaining notes are on the crystal's structure and ground state.", "Another structure of this formula, one from Alexandria in space group P-1, lies 55 meV per atom below the crystal.", "The magnetic order is undecided, since the lowest states are too close to rank with confidence."]}, "run_times": {"this_property": ["r²SCAN single point (10 atoms, 288 k-points, spin-polarised): 1.7 min on 8 vCPUs (Intel Xeon).", "NumPy and SciPy, dipolar sum over the spin density: 8 s on 8 vCPUs (Intel Xeon).", "r²SCAN single point with force-theorem magnetic anisotropy, continued from the converged state, 2 runs (10 atoms, 288 k-points, spin-polarised): 14 min (2,304-point k-mesh for the non-self-consistent bands) and 57 min (7,776-point k-mesh for the non-self-consistent bands) on 8 vCPUs (Intel Xeon).", "Together these used 9.7 vCPU-hours."]}}